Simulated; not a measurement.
{"series": "Responses to fields and strains: Al0.67Sc0.33N with n Ti on cation sites and n C on anion sites, in a cell of 48 formula units, stress-free", "what_changes": "the number n", "about": "These values are gathered from the members' own records, and the series may have further members that aren't given here. A pair of members is compared in the methods that have both. The methods disagree on it if two put it in opposite orders, each by more than any stated margin, and it's otherwise too close to tell if one is within that margin. Signs are counted likewise. A percentage is null where the mean size is within the margin. Agreement between methods doesn't show that they're right.", "quantities": [{"quantity": "the wurtzite phase's static permittivity along c", "methods_and_checks": ["DFT, for one domain at 0 K, from structures that the learned potential PET-MAD proposed. Each functional has its own relaxations. Against measurements, the static permittivity of stress-free cells in r²SCAN+rVV10 had errors of −35 to +15% (9 values) in AlN and its alloys."], "members": [{"member": "n = 0 (Al32Sc16N48)", "r²SCAN+rVV10": 12.93, "r²SCAN": 12.89, "PBEsol": 13.91, "LDA": 13.76, "HSE06": 12.78}, {"member": "n = 1 (Al31Sc16TiCN47)", "r²SCAN+rVV10": 13.48, "r²SCAN": 13.43, "PBEsol": 14.55, "LDA": 14.41, "HSE06": 13.31}, {"member": "n = 2 (Al30Sc16Ti2C2N46)", "r²SCAN+rVV10": 14.09, "r²SCAN": 14.04, "PBEsol": 15.26, "LDA": 15.13, "HSE06": 13.89}, {"member": "n = 4 (Al28Sc16Ti4C4N44)", "r²SCAN+rVV10": 15.61, "r²SCAN": 15.54, "PBEsol": 17.05, "LDA": 16.95, "HSE06": 15.42}], "agreement": {"margin": 0.05, "all methods": {"on_each_member's_sign": {"agree": 4, "disagree": 0}, "on_each_pair's_order": {"agree": 6, "disagree": 0}}, "r²SCAN against r²SCAN+rVV10": {"on_each_member's_sign": {"agree": 4, "disagree": 0}, "on_each_pair's_order": {"agree": 6, "disagree": 0}, "mean_difference": -0.0525, "mean_absolute_difference_as_percent_of_the_mean_size": 0.4, "mean_absolute_difference_in_changes_between_members_as_percent_of_their_mean_size": 1.0}, "PBEsol against r²SCAN+rVV10": {"on_each_member's_sign": {"agree": 4, "disagree": 0}, "on_each_pair's_order": {"agree": 6, "disagree": 0}, "mean_difference": 1.17, "mean_absolute_difference_as_percent_of_the_mean_size": 8.3, "mean_absolute_difference_in_changes_between_members_as_percent_of_their_mean_size": 17.1}, "LDA against r²SCAN+rVV10": {"on_each_member's_sign": {"agree": 4, "disagree": 0}, "on_each_pair's_order": {"agree": 6, "disagree": 0}, "mean_difference": 1.04, "mean_absolute_difference_as_percent_of_the_mean_size": 7.4, "mean_absolute_difference_in_changes_between_members_as_percent_of_their_mean_size": 19.0}, "HSE06 against r²SCAN+rVV10": {"on_each_member's_sign": {"agree": 4, "disagree": 0}, "on_each_pair's_order": {"agree": 6, "disagree": 0}, "mean_difference": -0.177, "mean_absolute_difference_as_percent_of_the_mean_size": 1.3, "mean_absolute_difference_in_changes_between_members_as_percent_of_their_mean_size": 2.0}}}, {"quantity": "the wurtzite phase's e33, in C/m²", "methods_and_checks": ["DFT, for one domain at 0 K, from structures that the learned potential PET-MAD proposed. Each functional has its own relaxations. Against measurements, the constants e of stress-free cells in r²SCAN+rVV10 had errors of −13 to +24% (14 values) in AlN and its alloys."], "members": [{"member": "n = 0 (Al32Sc16N48)", "r²SCAN+rVV10": 2.52, "r²SCAN": 2.41, "PBEsol": 2.69, "LDA": 2.85, "HSE06": 2.53}, {"member": "n = 1 (Al31Sc16TiCN47)", "r²SCAN+rVV10": 2.62, "r²SCAN": 2.51, "PBEsol": 2.81, "LDA": 2.98, "HSE06": 2.63}, {"member": "n = 2 (Al30Sc16Ti2C2N46)", "r²SCAN+rVV10": 2.7, "r²SCAN": 2.58, "PBEsol": 2.91, "LDA": 3.09, "HSE06": 2.7}, {"member": "n = 4 (Al28Sc16Ti4C4N44)", "r²SCAN+rVV10": 2.9, "r²SCAN": 2.79, "PBEsol": 3.17, "LDA": 3.37, "HSE06": 2.91}], "agreement": {"margin": 0.015, "all methods": {"on_each_member's_sign": {"agree": 4, "disagree": 0}, "on_each_pair's_order": {"agree": 6, "disagree": 0}}, "r²SCAN against r²SCAN+rVV10": {"on_each_member's_sign": {"agree": 4, "disagree": 0}, "on_each_pair's_order": {"agree": 6, "disagree": 0}, "mean_difference": -0.113, "mean_absolute_difference_as_percent_of_the_mean_size": 4.2, "mean_absolute_difference_in_changes_between_members_as_percent_of_their_mean_size": 2.5}, "PBEsol against r²SCAN+rVV10": {"on_each_member's_sign": {"agree": 4, "disagree": 0}, "on_each_pair's_order": {"agree": 6, "disagree": 0}, "mean_difference": 0.21, "mean_absolute_difference_as_percent_of_the_mean_size": 7.8, "mean_absolute_difference_in_changes_between_members_as_percent_of_their_mean_size": 26.2}, "LDA against r²SCAN+rVV10": {"on_each_member's_sign": {"agree": 4, "disagree": 0}, "on_each_pair's_order": {"agree": 6, "disagree": 0}, "mean_difference": 0.387, "mean_absolute_difference_as_percent_of_the_mean_size": 14.4, "mean_absolute_difference_in_changes_between_members_as_percent_of_their_mean_size": 36.9}, "HSE06 against r²SCAN+rVV10": {"on_each_member's_sign": {"agree": 4, "disagree": 0}, "on_each_pair's_order": {"agree": 6, "disagree": 0}, "mean_difference": 0.0075, "mean_absolute_difference_as_percent_of_the_mean_size": 0.3, "mean_absolute_difference_in_changes_between_members_as_percent_of_their_mean_size": 2.5}}}, {"quantity": "the wurtzite phase's d33 with its plane clamped, in pm/V", "methods_and_checks": ["DFT, for one domain at 0 K, from structures that the learned potential PET-MAD proposed. Each functional has its own relaxations. Against measurements, the constants d of stress-free cells in r²SCAN+rVV10 had errors of −22 to +28% (9 values) in AlN and its alloys."], "members": [{"member": "n = 0 (Al32Sc16N48)", "r²SCAN+rVV10": 12.06, "r²SCAN": 11.32, "PBEsol": 14.52, "LDA": 15.29, "HSE06": 12.17}, {"member": "n = 1 (Al31Sc16TiCN47)", "r²SCAN+rVV10": 12.99, "r²SCAN": 12.18, "PBEsol": 15.84, "LDA": 16.66, "HSE06": 13.09}, {"member": "n = 2 (Al30Sc16Ti2C2N46)", "r²SCAN+rVV10": 13.6, "r²SCAN": 12.78, "PBEsol": 16.79, "LDA": 17.67, "HSE06": 13.69}, {"member": "n = 4 (Al28Sc16Ti4C4N44)", "r²SCAN+rVV10": 15.73, "r²SCAN": 14.8, "PBEsol": 20.11, "LDA": 21.28, "HSE06": 15.87}], "agreement": {"margin": 0.05, "all methods": {"on_each_member's_sign": {"agree": 4, "disagree": 0}, "on_each_pair's_order": {"agree": 6, "disagree": 0}}, "r²SCAN against r²SCAN+rVV10": {"on_each_member's_sign": {"agree": 4, "disagree": 0}, "on_each_pair's_order": {"agree": 6, "disagree": 0}, "mean_difference": -0.825, "mean_absolute_difference_as_percent_of_the_mean_size": 6.1, "mean_absolute_difference_in_changes_between_members_as_percent_of_their_mean_size": 5.0}, "PBEsol against r²SCAN+rVV10": {"on_each_member's_sign": {"agree": 4, "disagree": 0}, "on_each_pair's_order": {"agree": 6, "disagree": 0}, "mean_difference": 3.22, "mean_absolute_difference_as_percent_of_the_mean_size": 23.7, "mean_absolute_difference_in_changes_between_members_as_percent_of_their_mean_size": 52.5}, "LDA against r²SCAN+rVV10": {"on_each_member's_sign": {"agree": 4, "disagree": 0}, "on_each_pair's_order": {"agree": 6, "disagree": 0}, "mean_difference": 4.13, "mean_absolute_difference_as_percent_of_the_mean_size": 30.4, "mean_absolute_difference_in_changes_between_members_as_percent_of_their_mean_size": 63.3}, "HSE06 against r²SCAN+rVV10": {"on_each_member's_sign": {"agree": 4, "disagree": 0}, "on_each_pair's_order": {"agree": 6, "disagree": 0}, "mean_difference": 0.11, "mean_absolute_difference_as_percent_of_the_mean_size": 0.8, "mean_absolute_difference_in_changes_between_members_as_percent_of_their_mean_size": 1.4}}}, {"quantity": "the wurtzite phase's thickness coupling kt², in %", "methods_and_checks": ["DFT, for one domain at 0 K, from structures that the learned potential PET-MAD proposed. Each functional has its own relaxations. Against measurements, the coupling of stress-free cells in r²SCAN+rVV10 had errors of −4 to +94% (7 values) in AlN and its alloys."], "members": [{"member": "n = 0 (Al32Sc16N48)", "r²SCAN+rVV10": 21.0, "r²SCAN": 19.3, "PBEsol": 24.0, "LDA": 26.4, "HSE06": 21.4}, {"member": "n = 1 (Al31Sc16TiCN47)", "r²SCAN+rVV10": 22.2, "r²SCAN": 20.4, "PBEsol": 25.7, "LDA": 28.0, "HSE06": 22.6}, {"member": "n = 2 (Al30Sc16Ti2C2N46)", "r²SCAN+rVV10": 22.7, "r²SCAN": 21.0, "PBEsol": 26.6, "LDA": 28.9, "HSE06": 23.1}, {"member": "n = 4 (Al28Sc16Ti4C4N44)", "r²SCAN+rVV10": 24.8, "r²SCAN": 23.1, "PBEsol": 29.7, "LDA": 32.3, "HSE06": 25.3}], "agreement": {"margin": 0.15, "all methods": {"on_each_member's_sign": {"agree": 4, "disagree": 0}, "on_each_pair's_order": {"agree": 6, "disagree": 0}}, "r²SCAN against r²SCAN+rVV10": {"on_each_member's_sign": {"agree": 4, "disagree": 0}, "on_each_pair's_order": {"agree": 6, "disagree": 0}, "mean_difference": -1.72, "mean_absolute_difference_as_percent_of_the_mean_size": 7.6, "mean_absolute_difference_in_changes_between_members_as_percent_of_their_mean_size": 2.5}, "PBEsol against r²SCAN+rVV10": {"on_each_member's_sign": {"agree": 4, "disagree": 0}, "on_each_pair's_order": {"agree": 6, "disagree": 0}, "mean_difference": 3.83, "mean_absolute_difference_as_percent_of_the_mean_size": 16.9, "mean_absolute_difference_in_changes_between_members_as_percent_of_their_mean_size": 51.3}, "LDA against r²SCAN+rVV10": {"on_each_member's_sign": {"agree": 4, "disagree": 0}, "on_each_pair's_order": {"agree": 6, "disagree": 0}, "mean_difference": 6.22, "mean_absolute_difference_as_percent_of_the_mean_size": 27.5, "mean_absolute_difference_in_changes_between_members_as_percent_of_their_mean_size": 56.3}, "HSE06 against r²SCAN+rVV10": {"on_each_member's_sign": {"agree": 4, "disagree": 0}, "on_each_pair's_order": {"agree": 6, "disagree": 0}, "mean_difference": 0.425, "mean_absolute_difference_as_percent_of_the_mean_size": 1.9, "mean_absolute_difference_in_changes_between_members_as_percent_of_their_mean_size": 2.5}}}, {"quantity": "the wurtzite phase's C33, in GPa", "methods_and_checks": ["DFT, for one domain at 0 K, from structures that the learned potential PET-MAD proposed. Each functional has its own relaxations. Against measurements, the stiffness of stress-free cells in r²SCAN+rVV10 had errors of −16 to +14% (19 values) in AlN and its alloys."], "members": [{"member": "n = 0 (Al32Sc16N48)", "r²SCAN+rVV10": 209.0, "r²SCAN": 213.0, "PBEsol": 185.0, "LDA": 187.0, "HSE06": 208.0}, {"member": "n = 1 (Al31Sc16TiCN47)", "r²SCAN+rVV10": 202.0, "r²SCAN": 206.0, "PBEsol": 177.0, "LDA": 179.0, "HSE06": 201.0}, {"member": "n = 2 (Al30Sc16Ti2C2N46)", "r²SCAN+rVV10": 198.0, "r²SCAN": 202.0, "PBEsol": 173.0, "LDA": 175.0, "HSE06": 197.0}, {"member": "n = 4 (Al28Sc16Ti4C4N44)", "r²SCAN+rVV10": 185.0, "r²SCAN": 188.0, "PBEsol": 158.0, "LDA": 158.0, "HSE06": 184.0}], "agreement": {"margin": 1.5, "all methods": {"on_each_member's_sign": {"agree": 4, "disagree": 0}, "on_each_pair's_order": {"agree": 6, "disagree": 0}}, "r²SCAN against r²SCAN+rVV10": {"on_each_member's_sign": {"agree": 4, "disagree": 0}, "on_each_pair's_order": {"agree": 6, "disagree": 0}, "mean_difference": 3.75, "mean_absolute_difference_as_percent_of_the_mean_size": 1.9, "mean_absolute_difference_in_changes_between_members_as_percent_of_their_mean_size": 3.9}, "PBEsol against r²SCAN+rVV10": {"on_each_member's_sign": {"agree": 4, "disagree": 0}, "on_each_pair's_order": {"agree": 6, "disagree": 0}, "mean_difference": -25.2, "mean_absolute_difference_as_percent_of_the_mean_size": 12.7, "mean_absolute_difference_in_changes_between_members_as_percent_of_their_mean_size": 11.8}, "LDA against r²SCAN+rVV10": {"on_each_member's_sign": {"agree": 4, "disagree": 0}, "on_each_pair's_order": {"agree": 6, "disagree": 0}, "mean_difference": -23.8, "mean_absolute_difference_as_percent_of_the_mean_size": 12.0, "mean_absolute_difference_in_changes_between_members_as_percent_of_their_mean_size": 19.7}, "HSE06 against r²SCAN+rVV10": {"on_each_member's_sign": {"agree": 4, "disagree": 0}, "on_each_pair's_order": {"agree": 6, "disagree": 0}, "mean_difference": -1.0, "mean_absolute_difference_as_percent_of_the_mean_size": 0.5, "mean_absolute_difference_in_changes_between_members_as_percent_of_their_mean_size": 0.0}}}]}